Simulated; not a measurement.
{"formula": "Sc6RuP2", "space_group": "P-62m", "property": "plasma frequency and Fermi velocity", "method": {"name": "r²SCAN", "program": "The DFT code and BoltzTraP2 26.3.1", "known_error": "In our tests on 28 metals, its plasma frequencies missed the measured ones by 13% in the median and were mostly too high, most of all in the magnets Fe and FeSn, at 1.7 and 2.6 times the measured."}, "notes": ["BoltzTraP2 interpolated the bands from 273 irreducible k-points. The sums over the Fermi surface are at 300 K, without spin–orbit coupling. The plasma frequency is Drude's, unscreened. All electrons are taken to have one mean free path λ, which isn't calculated. Correlations that make electrons heavier are left out.", "These are the figures of the magnetic order that is given, and can change much with that order."], "caution": "The crystal's structure or ground state is in some doubt; see the notes after the results.", "values": {"plasma_frequency_eV": 1.88, "rms_fermi_velocity_1e5_m_per_s": 1.89, "resistivity_times_mean_free_path_1e-16_ohm_m2": 29.4, "lowest_plasma_frequency_eV": 1.64, "highest_plasma_frequency_eV": 2.28, "resistivity_times_mean_free_path_along_best_axis_1e-16_ohm_m2": 21.6, "resistivity_times_mean_free_path_along_worst_axis_1e-16_ohm_m2": 35.7, "spin_polarisation_of_current_percent": 14}, "structure": {"cell": {"a": 7.209, "c": 3.852}, "sites": [["Sc", "3f", 0.4119, 0, 0], ["Sc", "3g", 0.7483, 0, 0.5], ["Ru", "1a", 0, 0, 0], ["P", "2d", "1/3", "2/3", 0.5]], "relaxed_in": "r²SCAN", "starting_structure": "a calculated one from the Open Quantum Materials Database"}, "ground_state": {"method": "r²SCAN", "program": "dft", "energy_above_hull_meV_per_atom": 56, "magnetic_order": "ferromagnetic", "kind_of_order_is_decided_in_this_method": false}, "notes_on_the_results": {"notes": ["The plasma frequency is 1.64 eV in the ab plane and 2.28 along c, with a root mean square of 1.88.", "The resistivity times λ is 35.7 × 10⁻¹⁶ Ω m² in the ab plane and 21.6 along c, with a harmonic mean of 29.4.", "The mean plasma frequency is 1.42 eV for the majority spin and 1.23 eV for the minority spin, which add in squares. In these sums the two spins have 0.57 and 0.16 states per eV and atom, with root-mean-square velocities of 1.61 and 2.66 × 10⁵ m/s. With one relaxation time, the current's spin polarisation is 14%, in favour of the majority spin.", "The remaining notes are on the crystal's structure and ground state.", "The magnetic order is undecided, since the lowest states are too close to rank with confidence. DFT often gives a metal weak moments that the real one lacks, so this one's may not be real."]}, "run_times": {"this_property": ["r²SCAN single point with band energies, 5 runs (9 atoms, 624 k-points, spin-polarised): from 26 s (bands at 56 k-points) to 49 s (bands at 320 k-points) on 16 vCPUs, summing to 3.1 min.", "BoltzTraP2, band interpolation and Boltzmann transport, 3 runs (9 atoms, 13 bands): from 5 s (108 irreducible k-points) to 6 s (273 irreducible k-points) on 4 vCPUs (AMD EPYC), summing to 17 s.", "Together these used 52 vCPU-minutes."]}}